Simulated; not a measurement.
{"material": "amorphous SiO₂/largely crystalline HfO₂ with an oxide layer of 75% Eu and 25% Pr", "family": "dipole layers between amorphous silica and largely crystalline hafnia", "design": {"dopant": "Eu", "codopant": "Pr", "share": 25}, "added_cations_1e14_per_cm2": {"Eu": 5.44, "Pr": 1.81}, "method": "Learned potentials made this structure. NEP89 quenched the two films, and PET-MAD relaxed them, and then, with every mass set to 25 u, melted the middle of the stack at 5000 K, held it at 3200 K for 4.5 ps, cooled it to 1400 K in 9 ps and then to 100 K, and relaxed it. r²SCAN in VASP at 420 eV (PAW, Γ point, dipole correction) then relaxed it for up to 12 steps, towards 0.12 eV/Å. Atoms tagged 0 stayed where the potentials put them, and those tagged 2 moved as one body. A threshold shift is the vacuum step of a blank, which is the same stack with a layer of HfO₂, less this stack's. The learned potential is poor for open 4f shells, so it melted Y in place of Eu, and only the DFT relaxation tells the two apart. There Eu is trivalent, with its 4f electrons held in the core, so their levels are left out of the gap. The learned potential is poor for open 4f shells, so it melted La in place of Pr, and only the DFT relaxation tells the two apart. There Pr is trivalent, with its 4f electrons held in the core, so their levels are left out of the gap. Our DFT code has no PAW file of Eu, Gd or Yb with 4f in the core, so VASP calculated these cells. The undoped ones are our DFT code's.", "check_against_measurements": "This method missed its check: for six elements, differences between mean shifts were 0.32 V off, where 0.25 was allowed and predicting no change gives 0.44. That supports a large change's direction, and not its size. The other quantities are unchecked. No measured shift was compared for Eu. No measured shift was compared for Pr.", "limits": "There is no silicon channel, gate metal or fixed charge, and the layer was put at the interface by hand. The potentials have no explicit long-range electrostatics. PET-MAD's energies favour large dipoles more than r²SCAN's do, so it probably exaggerates differences between layers. The slab's free faces can set its gap. The melt's height is fixed by an assumed volume for each oxide, which the added thickness mostly repeats.", "note": "This is one small glass. Its step scatters from glass to glass by 0.6 to 1.2 V, depending on the layer, so only the mean of many is a prediction. A state's shares are of its weight inside VASP's PAW spheres, and another division would give other shares.", "caution": "Some of these results are doubtful; see the notes after them.", "zero_of_the_shifts": "The blank only adds HfO₂ to HfO₂, which should shift nothing, yet its vacuum step lies 0.26 ± 0.05 V from that of the stack with no layer, for an unknown cause. So the zero of these shifts is unsure by about that much, and those from the blank were mostly more negative than the measured ones.", "threshold_shift_of_all_cells_V": {"mean": -0.383, "standard_error": 0.066, "cells": 128, "mean_from_the_stack_with_no_layer": -0.118}, "r2SCAN": {"vacuum_step_hafnia_less_silica_eV": -0.992, "slab_gap_eV": 3.678, "highest_filled_state_shares": {"O": 0.88, "Si": 0.0, "Hf": 0.1, "Eu": 0.02, "Pr": 0.0}, "lowest_empty_state_shares": {"O": 0.16, "Si": 0.0, "Hf": 0.83, "Eu": 0.01, "Pr": 0.0}, "threshold_shift_V": -0.601, "largest_force_left_eV_per_angstrom": 0.127, "dopants": {"Eu": {"effective_coordination_number": 5.3, "oxygen_bond_angstrom": 2.326, "share_of_its_oxygens_on_Si": 0.23, "share_of_its_oxygens_on_Hf": 0.77}, "Pr": {"effective_coordination_number": 5.2, "oxygen_bond_angstrom": 2.401, "share_of_its_oxygens_on_Si": 0.45, "share_of_its_oxygens_on_Hf": 0.55}}, "Si_O_Si_bridges": 45, "oxygens_on_one_Si": 6, "O_O_bonds": 0}, "structure_from_the_learned_potentials": {"cell_angstrom": [10.5, 10.5, 29.0], "elements": "O O O Si O O Si O O Si Si Si O O Si Si O Si O Si O Si Si Si O O Si O Si O O O Si Si O O Si O O Si O O Si O O O O O O O O O O Si O Si Si O O Si O O O O O O O O Si O O O O O O O Hf Hf Hf Hf Hf Hf O Hf O Hf O O O O Hf O Hf O O O Hf O O Hf O O O O O O Hf Hf O O O O Hf Hf O O O O O O O O O O Hf O O O O O Hf Hf Hf Hf O Hf O Hf O O O O O Hf Eu Eu Pr O Eu O O O O O Eu Eu O O O Pr O O Eu O", "tags": "10010000100000111011110111110010001010000100001011110011000110000111010121122221211111121222112222112211111121212121211121222121221122221212122111111111111111111111", "positions_angstrom": [[5.084, 0.325, 18.768], [1.394, 6.51, 7.309], [8.62, 4.161, 5.052], [0.385, 6.618, 11.007], [8.257, 10.079, 8.591], [5.277, 7.773, 5.523], [3.845, 8.242, 6.091], [9.301, 0.424, 6.49], [5.392, 8.146, 10.126], [4.896, 7.31, 8.802], [1.675, 0.043, 8.677], [8.517, 4.153, 8.18], [9.757, 8.275, 7.223], [2.667, 0.768, 7.64], [8.482, 10.104, 10.218], [7.046, 2.367, 10.935], [8.324, 2.133, 14.867], [6.628, 7.547, 6.377], [4.132, 6.076, 9.64], [1.766, 0.965, 11.698], [4.081, 2.07, 9.785], [6.586, 7.866, 11.257], [4.367, 3.67, 6.094], [4.265, 5.901, 14.073], [9.998, 10.005, 10.81], [1.528, 10.071, 12.588], [8.227, 5.169, 11.041], [0.313, 7.845, 12.06], [2.022, 5.938, 5.926], [6.277, 7.185, 7.944], [7.853, 8.72, 10.739], [3.202, 4.806, 5.96], [3.911, 0.792, 6.63], [8.727, 9.536, 7.141], [6.526, 2.683, 9.415], [3.847, 7.892, 7.695], [0.005, 9.43, 12.281], [3.892, 2.138, 5.672], [4.679, 3.568, 7.684], [0.535, 7.675, 8.029], [0.061, 2.708, 6.22], [9.965, 10.433, 16.527], [7.195, 4.681, 5.722], [7.486, 8.92, 6.309], [1.434, 8.998, 8.273], [0.747, 5.16, 5.21], [9.579, 9.929, 13.468], [3.81, 9.864, 5.849], [0.073, 7.107, 9.488], [10.347, 4.454, 15.371], [4.047, 6.359, 12.441], [0.661, 2.046, 12.035], [7.202, 4.192, 7.26], [10.064, 4.243, 5.871], [7.106, 6.292, 11.364], [3.457, 5.632, 11.091], [5.148, 2.332, 8.612], [7.341, 6.294, 5.661], [0.371, 0.977, 8.476], [4.181, 2.516, 11.339], [2.079, 0.297, 10.218], [2.702, 7.331, 5.337], [9.688, 4.899, 7.322], [8.979, 2.593, 8.296], [5.714, 4.137, 5.244], [1.856, 5.929, 11.028], [3.716, 4.055, 11.375], [8.279, 5.046, 9.453], [9.943, 1.676, 7.344], [5.706, 2.267, 11.858], [5.21, 1.019, 7.625], [5.769, 5.532, 14.522], [10.015, 0.798, 23.948], [0.4, 6.594, 17.615], [6.476, 9.244, 20.317], [1.266, 3.191, 21.932], [3.018, 4.608, 22.414], [1.266, 1.946, 23.52], [8.271, 7.19, 23.524], [8.923, 2.453, 19.87], [6.518, 4.609, 22.413], [7.392, 10.419, 18.854], [3.268, 1.483, 12.19], [7.62, 7.249, 20.069], [1.342, 2.052, 15.101], [1.409, 0.184, 15.81], [7.029, 0.706, 17.02], [8.277, 8.44, 21.941], [0.394, 1.808, 19.691], [1.267, 5.719, 22.133], [10.018, 9.854, 22.426], [1.269, 8.44, 21.94], [1.511, 3.474, 19.716], [10.158, 4.21, 20.283], [10.022, 8.487, 23.903], [3.017, 8.488, 23.896], [8.267, 1.943, 23.518], [3.015, 3.241, 23.889], [6.548, 5.418, 20.353], [9.908, 4.798, 17.168], [10.016, 3.239, 23.894], [4.766, 0.47, 22.13], [5.857, 7.188, 18.777], [1.245, 8.623, 16.028], [6.952, 1.765, 19.957], [3.235, 7.2, 19.204], [4.578, 8.783, 19.36], [4.668, 5.494, 19.182], [4.769, 5.723, 22.125], [5.919, 9.83, 15.077], [6.515, 3.24, 23.884], [4.862, 2.277, 16.23], [3.015, 9.857, 22.423], [4.869, 0.259, 16.509], [3.022, 6.046, 23.942], [5.123, 3.546, 18.83], [8.269, 0.466, 22.134], [8.823, 3.109, 18.017], [3.34, 10.454, 15.158], [2.984, 4.78, 20.306], [3.017, 0.8, 23.945], [8.163, 8.538, 18.424], [1.265, 0.468, 22.135], [4.764, 3.196, 21.93], [6.516, 9.857, 22.422], [9.734, 5.558, 11.531], [6.519, 6.046, 23.941], [2.911, 1.939, 19.895], [8.273, 3.191, 21.932], [8.27, 5.719, 22.13], [9.964, 8.479, 17.155], [4.934, 2.038, 19.959], [4.765, 1.946, 23.514], [4.77, 7.192, 23.52], [10.018, 6.044, 23.946], [10.018, 4.606, 22.418], [3.149, 4.831, 14.536], [1.269, 7.191, 23.525], [4.279, 8.87, 17.361], [6.52, 8.488, 23.894], [3.023, 9.752, 20.326], [4.768, 8.445, 21.938], [6.514, 0.8, 23.943], [1.625, 0.303, 19.281], [10.205, 2.842, 13.941], [2.962, 3.477, 16.16], [4.193, 9.26, 13.416], [7.915, 5.208, 16.779], [1.042, 7.154, 19.921], [7.913, 3.627, 11.553], [0.678, 9.061, 18.919], [1.342, 3.933, 17.798], [8.529, 8.187, 15.798], [9.471, 6.812, 19.989], [2.801, 7.271, 16.795], [8.154, 10.354, 15.076], [4.044, 5.43, 17.269], [9.056, 0.413, 19.652], [7.819, 0.949, 10.884], [6.57, 6.995, 16.143], [6.113, 8.425, 12.659], [2.303, 0.709, 17.492], [7.107, 2.991, 16.458], [3.959, 7.353, 14.846]]}, "structure_after_r2SCAN": {"cell_angstrom": [10.5, 10.5, 29.0], "elements": "O O O Si O O Si O O Si Si Si O O Si Si O Si O Si O Si Si Si O O Si O Si O O O Si Si O O Si O O Si O O Si O O O O O O O O O O Si O Si Si O O Si O O O O O O O O Si O O O O O O O Hf Hf Hf Hf Hf Hf O Hf O Hf O O O O Hf O Hf O O O Hf O O Hf O O O O O O Hf Hf O O O O Hf Hf O O O O O O O O O O Hf O O O O O Hf Hf Hf Hf O Hf O Hf O O O O O Hf Eu Eu Pr O Eu O O O O O Eu Eu O O O Pr O O Eu O", "tags": "10010000100000111011110111110010001010000100001011110011000110000111010121122221211111121222112222112211111121212121211121222121221122221212122111111111111111111111", "positions_angstrom": [[4.521, 0.239, 18.248], [1.394, 6.51, 7.309], [8.62, 4.161, 5.052], [0.35, 6.603, 10.97], [8.257, 10.079, 8.591], [5.277, 7.773, 5.523], [3.845, 8.242, 6.091], [9.301, 0.424, 6.49], [5.346, 8.134, 10.144], [4.896, 7.31, 8.802], [1.675, 0.043, 8.677], [8.517, 4.153, 8.18], [9.757, 8.275, 7.223], [2.667, 0.768, 7.64], [8.437, 10.098, 10.201], [6.999, 2.361, 10.948], [7.743, 2.116, 14.262], [6.628, 7.547, 6.377], [4.116, 6.05, 9.539], [1.702, 1.012, 11.582], [4.087, 2.003, 9.767], [6.55, 7.864, 11.274], [4.367, 3.67, 6.094], [3.972, 5.686, 13.864], [9.968, 9.959, 10.711], [1.452, 10.12, 12.484], [8.189, 5.185, 11.025], [0.32, 7.845, 12.016], [2.022, 5.938, 5.926], [6.277, 7.185, 7.944], [7.804, 8.727, 10.743], [3.202, 4.806, 5.96], [3.911, 0.792, 6.63], [8.727, 9.536, 7.141], [6.52, 2.689, 9.421], [3.847, 7.892, 7.695], [-0.028, 9.429, 12.179], [3.892, 2.138, 5.672], [4.679, 3.568, 7.684], [0.535, 7.675, 8.029], [0.061, 2.708, 6.22], [9.466, 10.359, 16.1], [7.195, 4.681, 5.722], [7.486, 8.92, 6.309], [1.434, 8.998, 8.273], [0.747, 5.16, 5.21], [9.622, 10.039, 13.384], [3.81, 9.864, 5.849], [0.018, 7.101, 9.464], [9.786, 4.434, 14.899], [4.008, 6.338, 12.269], [0.535, 2.059, 11.635], [7.202, 4.192, 7.26], [10.064, 4.243, 5.871], [7.061, 6.288, 11.358], [3.4, 5.594, 10.949], [5.148, 2.332, 8.612], [7.341, 6.294, 5.661], [0.371, 0.977, 8.476], [4.13, 2.506, 11.304], [2.137, 0.223, 10.194], [2.702, 7.331, 5.337], [9.688, 4.899, 7.322], [8.979, 2.593, 8.296], [5.714, 4.137, 5.244], [1.806, 5.905, 10.91], [3.673, 4.036, 11.233], [8.244, 5.044, 9.444], [9.943, 1.676, 7.344], [5.651, 2.288, 11.851], [5.21, 1.019, 7.625], [5.378, 5.11, 14.403], [9.431, 0.688, 23.348], [-0.106, 6.51, 17.069], [5.904, 9.13, 19.735], [0.682, 3.081, 21.332], [2.434, 4.498, 21.813], [0.682, 1.836, 22.92], [7.688, 7.08, 22.923], [8.338, 2.347, 19.258], [5.934, 4.499, 21.812], [6.791, 10.342, 18.27], [3.158, 1.546, 12.154], [7.0, 7.156, 19.436], [0.796, 1.948, 14.545], [0.804, 0.033, 15.086], [6.447, 0.723, 16.494], [7.693, 8.33, 21.34], [-0.198, 1.681, 19.058], [0.683, 5.609, 21.532], [9.434, 9.744, 21.826], [0.685, 8.33, 21.339], [0.926, 3.323, 19.173], [9.576, 4.11, 19.715], [9.438, 8.376, 23.302], [2.433, 8.378, 23.296], [7.683, 1.833, 22.918], [2.431, 3.131, 23.288], [5.956, 5.348, 19.787], [9.332, 4.743, 16.71], [9.432, 3.129, 23.293], [4.182, 0.36, 21.529], [5.254, 7.076, 18.166], [0.656, 8.492, 15.397], [6.374, 1.649, 19.428], [2.704, 7.073, 18.736], [3.983, 8.687, 18.863], [4.081, 5.378, 18.649], [4.185, 5.613, 21.524], [5.361, 9.633, 14.821], [5.931, 3.13, 23.284], [4.24, 2.176, 15.69], [2.431, 9.746, 21.822], [4.23, 0.203, 16.085], [2.438, 5.936, 23.341], [4.606, 3.449, 18.291], [7.685, 0.356, 21.533], [8.218, 3.053, 17.454], [2.82, 10.268, 14.687], [2.396, 4.644, 19.735], [2.433, 0.69, 23.344], [7.477, 8.451, 17.739], [0.681, 0.358, 21.535], [4.18, 3.086, 21.329], [5.933, 9.747, 21.821], [9.697, 5.556, 11.513], [5.935, 5.936, 23.34], [2.343, 1.827, 19.248], [7.689, 3.081, 21.331], [7.686, 5.609, 21.529], [9.454, 8.397, 16.587], [4.37, 1.949, 19.405], [4.182, 1.836, 22.914], [4.186, 7.082, 22.919], [9.434, 5.934, 23.345], [9.435, 4.496, 21.817], [2.666, 4.785, 14.048], [0.685, 7.081, 22.924], [3.596, 8.827, 16.927], [5.936, 8.378, 23.293], [2.426, 9.676, 19.741], [4.184, 8.335, 21.337], [5.931, 0.69, 23.342], [1.05, 0.201, 18.61], [9.672, 2.866, 13.404], [2.314, 3.331, 15.676], [3.886, 8.992, 13.148], [7.414, 5.303, 16.412], [0.454, 6.96, 19.367], [7.902, 3.624, 11.538], [0.146, 8.928, 18.337], [0.706, 3.843, 17.304], [8.078, 8.141, 15.186], [8.815, 6.686, 19.264], [2.204, 7.148, 16.334], [7.604, 10.345, 14.615], [3.364, 5.25, 16.813], [8.458, 0.29, 19.068], [7.788, 0.943, 10.905], [6.129, 7.1, 15.796], [6.085, 8.44, 12.666], [1.717, 0.601, 16.836], [6.416, 3.142, 15.788], [3.769, 7.161, 14.613]]}, "notes_on_the_results": {"known_limit": "Where our DFT code holds a lanthanide's 4f shell in the core, it uses pslibrary's PAW files with an added f projector. That projector was set by agreement with VASP, so a repeat in VASP isn't wholly independent. "}, "run_times": ["melt and quench of 2 cells with the learned potential PET-MAD, 64 runs (164 atoms): 2,054 to 5,279 s each on 4 vCPUs (AMD EPYC, Intel Xeon).", "r²SCAN relaxation in VASP, 128 runs (164 atoms): 1,186 to 5,922 s each on 16 vCPUs (AMD EPYC, Intel Xeon).", "HSE06 single point in VASP, 4 runs (164 atoms): 1,214 to 2,394 s each on 16 vCPUs (AMD EPYC)."]}